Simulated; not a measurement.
{"formula": "YPd2Zn4", "space_group": "P4_2/mnm", "property": "electric field gradients and quadrupole couplings", "method": {"name": "r²SCAN", "program": "our DFT code", "known_error": "In our tests on 74 crystals, 83 quadrupole couplings of various elements lay typically 10% from the measured ones, and within 25% four times in five, though small ones can be far off."}, "notes": ["The gradients are for atoms at rest. Vzz is the tensor's principal value of largest size. A coupling is the size of eQVzz/h, for the isotope's tabulated quadrupole moment Q (Stone, IAEA, INDC(NDS)-0833, 2021).", "The gradient at Pd is what is left of large parts that cancel. In our repeats of gradients over 0.3 × 10²¹ V/m² that passed our other checks, our DFT code's and VASP's sizes differed by over a quarter at 3 of 36 sites of Pd and 12 of 55 of Pt."], "caution": "Some of these results are doubtful; see the notes after them.", "structure": {"cell": {"a": 7.373, "c": 4.273}, "sites": [["Y", "2a", 0, 0, 0], ["Pd", "4f", 0.2814, 0.2814, 0], ["Zn", "8i", 0.1444, 0.5995, 0]], "relaxed_in": "r²SCAN", "starting_structure": "a calculated one from the Alexandria database"}, "values": {"sites": {"Y": {"Vzz_1e21_V_per_m2": -4.53, "asymmetry": 0.34}, "Pd": {"Vzz_1e21_V_per_m2": 12.9, "asymmetry": 0.01, "isotope": "105Pd", "quadrupole_coupling_size_MHz": 206, "highest_NQR_line_MHz": 61.8}, "Zn": {"Vzz_1e21_V_per_m2": 4.59, "asymmetry": 0.23, "Vzz_axis": "at right angles to c", "isotope": "67Zn", "quadrupole_coupling_size_MHz": 13.5, "highest_NQR_line_MHz": 4.02}}}, "ground_state": {"method": "r²SCAN", "program": "our DFT code", "energy_above_hull_meV_per_atom": 30, "magnetic_order": "none"}, "notes_on_the_results": {"notes": ["At Y and Pd, a coarser mesh of k-points may change the gradient by up to a quarter, or by 0.04 × 10²¹ V/m² where it is small."]}, "run_times": {"this_property": ["Our DFT code, r²SCAN single point with electric field gradients (14 atoms, 792 k-points): 15 s on 16 vCPUs (AMD EPYC).", "Our DFT code, r²SCAN single point with electric field gradients (14 atoms, 384 k-points): 30 s on 4 vCPUs (AMD EPYC).", "Together these used 6.0 vCPU-minutes."]}}